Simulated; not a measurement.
{"material": "amorphous TiO₂ on monolayer WS₂", "family": "amorphous insulators on monolayer channels", "design": {"channel": "WS2", "host": "Ti", "guest": null, "share": 0.1, "nitrogen": 0}, "what": "one periodic stack of amorphous TiO₂ and monolayer WS₂, with two interfaces", "formula": "Ti38W12H8O80S24", "method": "A stack is periodic, with one perfect trigonal prismatic sheet of 12 formula units between the two faces of a film of the insulator. The film was melted and quenched alone by the learned potential PET-MAD, with every mass set to 25 u, and four hydrogens on each face, which extra anions balance (two H₂O in an oxide). Restraints kept it within 21 Å, the anions apart, and each hydrogen on an anion near its face. That potential, with D3's dispersion, laid the sheet on the film and set the stack's height. Then r²SCAN+rVV10 relaxed its atoms for up to about eight steps at Γ, and r²SCAN at one other k-point lined up the sheet and the film's middle by the potentials at their atoms. The insulator's edges are medians over 6 cells of the glass alone, which PET-MAD quenched and r²SCAN relaxed. They are from PBE0 with 1/ε∞ of exact exchange, in one snapshot of PET-MAD's zero-point and 300 K vibrations. The sheet is cut from the 2H crystal, as r²SCAN+rVV10 relaxes that. Its edges are the free sheet's in HSE06, each moved as spin–orbit coupling moves r²SCAN's. The code is our DFT code, but for the crystal, the spin–orbit shifts and the glass's ε∞, which are VASP's.", "check_against_measurements": {"summary": "This method failed its check, against 20 barriers for holes by photoemission on MoS₂ and WS₂ of one or more layers. A change of insulator was 1.31 eV off (root mean square), where 0.5 was allowed and predicting no change gives 1.28. The values were 1.0 eV off, and the worst, one each of TiO₂ and ZnO, 2.5 eV. Three changes of channel on silica were 0.95 eV off, against 0.57. Six conduction edges by internal photoemission were from 0.4 eV too low to 1.4 eV too high. These figures are from before hydrogen was tethered to the anions in the melt. The channel's gap, which the barrier for electrons subtracts, is unchecked, as are the density, the permittivity and the bonds.", "properties": {}}, "caveats": ["The barriers rest on the dipoles of the film's faces, which the potential and the assumed amount of hydrogen set, and the standard errors leave that out. The potential feels no long-range field, and nothing keeps a film unpolarised. So a stack's barriers are for the film's middle, between faces whose own can differ by 2 eV. An insulator that is grown on a sheet may meet it quite differently, and its screening of the sheet's gap isn't included.", "A stack has a gap if r²SCAN gives it over 0.3 eV at its one k-point. The others are averaged in, and the mean is unsound if they are the majority.", "By our own rule, a cell is partly crystallised if its cations' strongest Bragg peak is over half a perfect crystal's. Glassy ones have 0.15 to 0.4 of it, and some lie between.", "The hybrid's gaps of these glasses can miss those of real films by about 2 eV either way. Silica's is 9.9 eV against a measured 8.9 (Afanas'ev and Stesmans, 2000).", "The quick quench leaves defects in some films, such as molecules of water, or silicon with under four anions."], "this_stack": {"electron_barrier_ev": 0.198, "hole_barrier_ev": 2.372, "r2scan_gap_at_one_k_point_ev": 1.697}, "mean_of_all_stacks": {"electron_barrier_ev": -0.002, "hole_barrier_ev": 2.573, "percent_with_a_gap": 100.0}, "partly_crystallised": false, "strongest_bragg_peak_of_the_cations": 0.264, "closest_pair_across_without_hydrogen": {"atoms": "S–O", "angstrom": 3.1}, "hydrogens_on_no_anion": 0, "oxygens_with_two_or_more_hydrogens": 2, "quench_ps": 15.0, "structure_from_learned_potential": {"lattice_angstrom": [[10.97, 0.0, 0.0], [-5.485, 9.5, 0.0], [0.0, 0.0, 24.81]], "sites_fractional": [["W", 0.149, 0.6705, 0.0551], ["S", 0.8162, 0.3375, 0.9918], ["S", 0.815, 0.3376, 0.1177], ["W", 0.3157, 0.0031, 0.0547], ["S", 0.9827, 0.6708, 0.9919], ["S", 0.9814, 0.6704, 0.118], ["W", 0.1494, 0.1719, 0.0552], ["S", 0.8165, 0.8377, 0.9915], ["S", 0.8141, 0.8379, 0.1159], ["W", 0.3159, 0.5041, 0.0548], ["S", 0.9833, 0.1717, 0.9918], ["S", 0.9817, 0.1707, 0.1179], ["W", 0.4823, 0.837, 0.0546], ["S", 0.149, 0.5041, 0.992], ["S", 0.1493, 0.5041, 0.1182], ["W", 0.4821, 0.3376, 0.0541], ["S", 0.1484, 0.0042, 0.9929], ["S", 0.1492, 0.0041, 0.1178], ["W", 0.6476, 0.6701, 0.0539], ["S", 0.3155, 0.3373, 0.9915], ["S", 0.3175, 0.3382, 0.1177], ["W", 0.8153, 0.0052, 0.0542], ["S", 0.4814, 0.6703, 0.9913], ["S", 0.4829, 0.671, 0.1177], ["W", 0.6498, 0.1702, 0.0544], ["S", 0.315, 0.837, 0.9916], ["S", 0.3161, 0.8378, 0.1178], ["W", 0.8159, 0.5042, 0.0546], ["S", 0.4823, 0.17, 0.9916], ["S", 0.4831, 0.1709, 0.1164], ["W", 0.9821, 0.8365, 0.0549], ["S", 0.6495, 0.5036, 0.9912], ["S", 0.6483, 0.5043, 0.1166], ["W", 0.9827, 0.3376, 0.055], ["S", 0.6485, 0.0038, 0.9913], ["S", 0.6489, 0.0045, 0.1175], ["O", 0.9586, 0.9509, 0.5391], ["O", 0.166, 0.8984, 0.3697], ["O", 0.5858, 0.3258, 0.41], ["Ti", 0.3872, 0.4895, 0.2834], ["O", 0.2321, 0.3153, 0.7994], ["Ti", 0.3064, 0.5972, 0.6415], ["O", 0.5239, 0.9513, 0.7754], ["Ti", 0.1965, 0.1983, 0.309], ["Ti", 0.4611, 0.3741, 0.3854], ["O", 0.1164, 0.9942, 0.7978], ["O", 0.7759, 0.8303, 0.6211], ["Ti", 0.7, 0.2657, 0.3814], ["O", 0.5507, 0.4422, 0.3137], ["O", 0.2759, 0.0371, 0.8758], ["O", 0.839, 0.9224, 0.3294], ["Ti", 0.5669, 0.9745, 0.4661], ["Ti", 0.1423, 0.8332, 0.7723], ["Ti", 0.6054, 0.7971, 0.6486], ["Ti", 0.928, 0.5594, 0.364], ["Ti", 0.0954, 0.6312, 0.5692], ["O", 0.7874, 0.4433, 0.4986], ["O", 0.2137, 0.3918, 0.6014], ["Ti", 0.2565, 0.8602, 0.647], ["Ti", 0.4247, 0.6224, 0.4414], ["O", 0.3902, 0.6923, 0.3772], ["Ti", 0.991, 0.8834, 0.3526], ["O", 0.8861, 0.4049, 0.4105], ["O", 0.33, 0.1755, 0.3456], ["Ti", 0.5783, 0.8215, 0.7846], ["O", 0.9424, 0.1334, 0.7565], ["O", 0.9145, 0.5178, 0.6084], ["O", 0.0085, 0.6713, 0.7377], ["O", 0.4152, 0.7763, 0.6627], ["O", 0.2627, 0.3255, 0.2519], ["O", 0.4406, 0.6404, 0.8004], ["O", 0.151, 0.2653, 0.505], ["O", 0.746, 0.7311, 0.4812], ["O", 0.9472, 0.1453, 0.6364], ["O", 0.2281, 0.8267, 0.5693], ["O", 0.5286, 0.548, 0.4156], ["Ti", 0.5004, 0.479, 0.569], ["O", 0.1439, 0.6482, 0.6481], ["Ti", 0.5998, 0.0974, 0.5913], ["O", 0.8538, 0.7852, 0.2322], ["O", 0.2991, 0.2624, 0.4342], ["O", 0.5074, 0.2052, 0.7322], ["O", 0.6462, 0.8091, 0.7194], ["Ti", 0.2317, 0.2513, 0.6343], ["O", 0.657, 0.1778, 0.2374], ["O", 0.4881, 0.6163, 0.6196], ["O", 0.7481, 0.1242, 0.3407], ["O", 0.7001, 0.1774, 0.4489], ["O", 0.0591, 0.201, 0.3561], ["O", 0.0396, 0.4648, 0.521], ["O", 0.0836, 0.0099, 0.2949], ["Ti", 0.2069, 0.4511, 0.5277], ["Ti", 0.8354, 0.9178, 0.4754], ["Ti", 0.9394, 0.5343, 0.688], ["O", 0.9549, 0.382, 0.7038], ["O", 0.1023, 0.6172, 0.3397], ["O", 0.2926, 0.9099, 0.7227], ["O", 0.4423, 0.019, 0.6405], ["O", 0.7506, 0.4762, 0.6946], ["O", 0.2032, 0.1298, 0.5818], ["O", 0.7191, 0.9515, 0.4248], ["O", 0.4445, 0.9899, 0.4177], ["Ti", 0.5629, 0.3616, 0.6914], ["O", 0.3072, 0.4007, 0.3494], ["Ti", 0.2811, 0.1941, 0.5066], ["Ti", 0.8816, 0.1929, 0.6977], ["O", 0.4524, 0.3108, 0.5322], ["Ti", 0.292, 0.707, 0.3243], ["O", 0.1869, 0.1726, 0.7011], ["Ti", 0.3643, 0.4772, 0.7629], ["Ti", 0.7097, 0.6052, 0.2778], ["O", 0.5694, 0.6368, 0.2561], ["O", 0.5036, 0.4518, 0.7376], ["Ti", 0.3535, 0.015, 0.3615], ["Ti", 0.1139, 0.9204, 0.5594], ["O", 0.3102, 0.603, 0.2728], ["Ti", 0.8586, 0.0546, 0.3728], ["O", 0.4845, 0.7856, 0.4767], ["Ti", 0.6027, 0.0401, 0.2882], ["O", 0.9661, 0.9678, 0.4174], ["O", 0.9234, 0.6598, 0.4245], ["O", 0.408, 0.5262, 0.5158], ["O", 0.4444, 0.236, 0.234], ["O", 0.4281, 0.3562, 0.6359], ["O", 0.6155, 0.2777, 0.6197], ["Ti", 0.7473, 0.4039, 0.5745], ["Ti", 0.1154, 0.1525, 0.7668], ["O", 0.8761, 0.6943, 0.3264], ["O", 0.3899, 0.9071, 0.3087], ["Ti", 0.8461, 0.9959, 0.5875], ["O", 0.1221, 0.9042, 0.6371], ["Ti", 0.1463, 0.2999, 0.4239], ["Ti", 0.865, 0.3128, 0.4807], ["O", 0.7214, 0.8896, 0.8328], ["O", 0.9916, 0.7196, 0.5342], ["O", 0.7194, 0.4855, 0.2329], ["O", 0.5478, 0.1668, 0.3277], ["O", 0.6846, 0.5422, 0.565], ["O", 0.2245, 0.4854, 0.4454], ["O", 0.5156, 0.0267, 0.5298], ["O", 0.7787, 0.4089, 0.3252], ["Ti", 0.8391, 0.6314, 0.4886], ["O", 0.1964, 0.7966, 0.8289], ["Ti", 0.5027, 0.043, 0.7179], ["O", 0.9585, 0.2271, 0.4447], ["O", 0.613, 0.8999, 0.2575], ["O", 0.7738, 0.2485, 0.5541], ["O", 0.2634, 0.6218, 0.5667], ["O", 0.6592, 0.9713, 0.6129], ["O", 0.2229, 0.0094, 0.5002], ["O", 0.6953, 0.1239, 0.6967], ["O", 0.7644, 0.0011, 0.5217], ["Ti", 0.6146, 0.3069, 0.2667], ["O", 0.2764, 0.4916, 0.7035], ["H", 0.9233, 0.8724, 0.2497], ["H", 0.5966, 0.8027, 0.2559], ["H", 0.4167, 0.1677, 0.2055], ["H", 0.8216, 0.8108, 0.1998], ["H", 0.265, 0.9431, 0.8677], ["H", 0.1786, 0.0217, 0.8332], ["H", 0.2321, 0.0278, 0.9107], ["H", 0.8021, 0.9795, 0.824]]}, "structure_after_r2scan": {"lattice_angstrom": [[10.97, 0.0, 0.0], [-5.485, 9.5, 0.0], [0.0, 0.0, 24.81]], "sites_fractional": [["W", 0.0794, 0.6597, 0.0537], ["S", 0.7467, 0.3269, 0.9904], ["S", 0.7463, 0.3267, 0.1168], ["W", 0.2459, 0.9925, 0.0535], ["S", 0.9127, 0.6598, 0.9905], ["S", 0.9127, 0.6592, 0.1172], ["W", 0.0799, 0.1609, 0.054], ["S", 0.7462, 0.8265, 0.9906], ["S", 0.7451, 0.8262, 0.1168], ["W", 0.2464, 0.4936, 0.0537], ["S", 0.913, 0.1601, 0.9906], ["S", 0.9127, 0.16, 0.1173], ["W", 0.4132, 0.8268, 0.0535], ["S", 0.0795, 0.4933, 0.9905], ["S", 0.0797, 0.4933, 0.1171], ["W", 0.4131, 0.3277, 0.0536], ["S", 0.0781, 0.993, 0.9912], ["S", 0.0796, 0.9934, 0.117], ["W", 0.579, 0.6596, 0.0537], ["S", 0.2462, 0.3269, 0.9903], ["S", 0.2469, 0.3276, 0.1171], ["W", 0.746, 0.9934, 0.0537], ["S", 0.4129, 0.6599, 0.9903], ["S", 0.413, 0.6604, 0.117], ["W", 0.5804, 0.1597, 0.0536], ["S", 0.2459, 0.8259, 0.9902], ["S", 0.2466, 0.8265, 0.1169], ["W", 0.7461, 0.4933, 0.0538], ["S", 0.4139, 0.1608, 0.9908], ["S", 0.4127, 0.1594, 0.1157], ["W", 0.9122, 0.8257, 0.0541], ["S", 0.5796, 0.4936, 0.9903], ["S", 0.5796, 0.4936, 0.1171], ["W", 0.9131, 0.3268, 0.0538], ["S", 0.58, 0.9934, 0.9901], ["S", 0.5793, 0.9929, 0.117], ["O", 0.9814, 0.9557, 0.5409], ["O", 0.1923, 0.8929, 0.3685], ["O", 0.6062, 0.3233, 0.4073], ["Ti", 0.4059, 0.48, 0.2813], ["O", 0.2523, 0.3196, 0.7995], ["Ti", 0.3256, 0.6016, 0.6424], ["O", 0.5442, 0.9561, 0.776], ["Ti", 0.2126, 0.1881, 0.3111], ["Ti", 0.4842, 0.3797, 0.3844], ["O", 0.131, 0.9962, 0.7966], ["O", 0.7956, 0.8349, 0.6231], ["Ti", 0.718, 0.2611, 0.3802], ["O", 0.5751, 0.4503, 0.314], ["O", 0.2595, 0.0308, 0.8829], ["O", 0.8531, 0.9011, 0.3324], ["Ti", 0.594, 0.9801, 0.4668], ["Ti", 0.1634, 0.8399, 0.7721], ["Ti", 0.6259, 0.8048, 0.6506], ["Ti", 0.9464, 0.5551, 0.3576], ["Ti", 0.1182, 0.6383, 0.5684], ["O", 0.8058, 0.4581, 0.4986], ["O", 0.2397, 0.3993, 0.6013], ["Ti", 0.2815, 0.8649, 0.6476], ["Ti", 0.4494, 0.6264, 0.4422], ["O", 0.41, 0.692, 0.3777], ["Ti", 0.0091, 0.8654, 0.3571], ["O", 0.9011, 0.4142, 0.4109], ["O", 0.3517, 0.1728, 0.3469], ["Ti", 0.5968, 0.8263, 0.7864], ["O", 0.9621, 0.1424, 0.7563], ["O", 0.9367, 0.5292, 0.6069], ["O", 0.0311, 0.6778, 0.7367], ["O", 0.4343, 0.7828, 0.6634], ["O", 0.277, 0.3124, 0.2529], ["O", 0.4576, 0.6449, 0.8002], ["O", 0.1762, 0.2702, 0.506], ["O", 0.7747, 0.7327, 0.4831], ["O", 0.969, 0.1514, 0.6362], ["O", 0.2538, 0.8338, 0.5693], ["O", 0.5535, 0.5523, 0.4159], ["Ti", 0.5175, 0.4838, 0.5721], ["O", 0.1658, 0.6528, 0.6476], ["Ti", 0.6246, 0.1074, 0.5914], ["O", 0.858, 0.8024, 0.2318], ["O", 0.3245, 0.2694, 0.4349], ["O", 0.5293, 0.2113, 0.7327], ["O", 0.6676, 0.8173, 0.7212], ["Ti", 0.2511, 0.2554, 0.6348], ["O", 0.6836, 0.1749, 0.2361], ["O", 0.5075, 0.623, 0.6218], ["O", 0.7668, 0.1144, 0.3395], ["O", 0.7263, 0.1813, 0.4483], ["O", 0.0769, 0.1947, 0.359], ["O", 0.0622, 0.4737, 0.5205], ["O", 0.1005, 0.0002, 0.2988], ["Ti", 0.2293, 0.4571, 0.5274], ["Ti", 0.861, 0.9215, 0.4772], ["Ti", 0.9619, 0.5424, 0.6869], ["O", 0.9785, 0.3903, 0.7022], ["O", 0.1209, 0.6084, 0.3366], ["O", 0.3149, 0.9167, 0.7225], ["O", 0.4661, 0.0254, 0.641], ["O", 0.7729, 0.482, 0.6942], ["O", 0.2278, 0.136, 0.582], ["O", 0.7459, 0.9548, 0.426], ["O", 0.4743, 0.9944, 0.4164], ["Ti", 0.5848, 0.3675, 0.6919], ["O", 0.3278, 0.3977, 0.349], ["Ti", 0.3091, 0.203, 0.5068], ["Ti", 0.9038, 0.2011, 0.6972], ["O", 0.4794, 0.3191, 0.5339], ["Ti", 0.3132, 0.7037, 0.3235], ["O", 0.2049, 0.1759, 0.7016], ["Ti", 0.384, 0.4816, 0.7632], ["Ti", 0.7258, 0.6056, 0.2724], ["O", 0.58, 0.6264, 0.249], ["O", 0.5246, 0.4587, 0.7376], ["Ti", 0.3788, 0.0142, 0.36], ["Ti", 0.1408, 0.9282, 0.5594], ["O", 0.3325, 0.5984, 0.2735], ["Ti", 0.8775, 0.0428, 0.3708], ["O", 0.5114, 0.7908, 0.477], ["Ti", 0.624, 0.0358, 0.2864], ["O", 0.9895, 0.9648, 0.4191], ["O", 0.9532, 0.6825, 0.4141], ["O", 0.4298, 0.5326, 0.5162], ["O", 0.4674, 0.2352, 0.2369], ["O", 0.4465, 0.3578, 0.6373], ["O", 0.6373, 0.283, 0.6203], ["Ti", 0.7653, 0.4155, 0.5749], ["Ti", 0.133, 0.1578, 0.7671], ["O", 0.8989, 0.6853, 0.3187], ["O", 0.4141, 0.9034, 0.3076], ["Ti", 0.8662, 0.9993, 0.5886], ["O", 0.146, 0.9094, 0.6366], ["Ti", 0.1685, 0.3032, 0.4247], ["Ti", 0.8875, 0.3241, 0.4803], ["O", 0.7352, 0.893, 0.837], ["O", 0.0214, 0.7285, 0.5296], ["O", 0.7381, 0.483, 0.2301], ["O", 0.5697, 0.1629, 0.3251], ["O", 0.6997, 0.5481, 0.5743], ["O", 0.2483, 0.4898, 0.4458], ["O", 0.5409, 0.0343, 0.5297], ["O", 0.8003, 0.3979, 0.3215], ["Ti", 0.8763, 0.6437, 0.4809], ["O", 0.2147, 0.8015, 0.8286], ["Ti", 0.5247, 0.049, 0.7183], ["O", 0.986, 0.2442, 0.4481], ["O", 0.6353, 0.8946, 0.2553], ["O", 0.7945, 0.26, 0.5528], ["O", 0.2848, 0.6266, 0.5669], ["O", 0.681, 0.9778, 0.6134], ["O", 0.2494, 0.0177, 0.5001], ["O", 0.7174, 0.1302, 0.6965], ["O", 0.7861, 0.0044, 0.5222], ["Ti", 0.6413, 0.3043, 0.2639], ["O", 0.2943, 0.4937, 0.7037], ["H", 0.9449, 0.8696, 0.2507], ["H", 0.5968, 0.7922, 0.2527], ["H", 0.4209, 0.1858, 0.2042], ["H", 0.8102, 0.8548, 0.2241], ["H", 0.2604, 0.9426, 0.8769], ["H", 0.18, 0.0172, 0.8346], ["H", 0.1976, 0.0137, 0.9134], ["H", 0.8057, 0.9915, 0.8344]]}, "definitions": "The barrier for holes is the channel's valence edge less the insulator's, and that for electrons is the insulator's conduction edge less the channel's. By our own rule, the glass's valence edge passes over one filled level for every 20 anions, which in oxides usually puts it 0.2 to 0.7 eV under the highest, and with nitrogen can put it further. Its conduction edge passes over up to as many empty levels that are spread over fewer than ten atoms.", "run_times": ["r²SCAN and HSE06 on the channel in our DFT code, 2 runs (3 to 12 atoms): 22 to 28 s each on 16 vCPUs (AMD EPYC, Intel Xeon).", "melt, quench and vibrations of the glass with PET-MAD, 6 runs (105 atoms): 1,273 to 3,228 s each on 4 vCPUs (AMD EPYC, Intel Xeon).", "r²SCAN relaxation of the glass in our DFT code, 6 runs (105 atoms): 143 to 1,404 s each on 16 vCPUs (AMD EPYC, Intel Xeon).", "levels of the glass in our DFT code, once with HSE06 and twice with dielectric-dependent PBE0, 6 runs (105 atoms): 282 to 732 s each on 16 vCPUs (AMD EPYC).", "melt and quench of the film with PET-MAD, 16 runs (126 atoms): 887 to 2,590 s each on 4 vCPUs (AMD EPYC, Intel Xeon).", "relaxation of the sheet on the film with PET-MAD and D3, 16 runs (162 atoms): 383 to 640 s each on 4 vCPUs (AMD EPYC).", "r²SCAN+rVV10 relaxation of the stack in our DFT code, 16 runs (162 atoms): 61 to 363 s each on 16 vCPUs (AMD EPYC, Intel Xeon)."]}